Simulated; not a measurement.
{"formula": "Sc2AuZn3", "space_group": "Pmm2", "property": "Mössbauer parameters", "of": {"nucleus": "197Au"}, "method": {"name": "r²SCAN", "program": "dft", "known_error": "Those of linear gold(I) were 11 to 38% too small, and those of square-planar gold(III) up to 1.9 mm/s off, most of all where the measured one is near zero."}, "notes": ["Spin–orbit coupling is left out, which can move the gradients at and beside Au. In our tests it moved some heavy elements' by next to nothing, and Bi's in Bi₂Se₃ by over half.", "The line was fitted to shifts from −1.47 to +2.45 mm/s, so one outside that range may be further off."], "structure": {"cell": {"a": 3.187, "b": 4.36, "c": 7.587}, "sites": [["Sc", "1a", 0, 0, 0], ["Sc", "1b", 0, 0.5, 0.4867], ["Au", "1c", 0.5, 0, 0.3293], ["Zn", "1c", 0.5, 0, 0.6694], ["Zn", "1d", 0.5, 0.5, 0.1492], ["Zn", "1d", 0.5, 0.5, 0.8244]], "relaxed_in": "r²SCAN", "starting_structure": "a guess, made by putting other elements into a known structure and scaling its cell"}, "values": {"sites": {"Au": {"isomer_shift_mm_per_s": null, "quadrupole_splitting_mm_per_s": 4.17, "Vzz_1e21_V_per_m2": 39.3, "asymmetry": 0.01, "Vzz_axis": "along a"}}}, "ground_state": {"method": "r²SCAN", "program": "dft", "energy_above_hull_meV_per_atom": 13, "magnetic_order": "none"}, "notes_on_the_results": {"notes": ["The parameters are for atoms at rest. Velocities are for the γ ray of 77.3 keV. The splitting has the sign of eQVzz, for the ground level's tabulated quadrupole moment Q of +547 mb (Stone, IAEA, INDC(NDS)-0833, 2021).", "At Au the isomer shift comes out as +5.01 mm/s.", "By Löwdin's projections in the DFT code, Au's d orbitals hold 9.63 electrons, and dxy + dx²−y² − (dxz + dyz)/2 − dz² is −0.04, with z along the axis of Vzz. These counts move charge from anions to cations, so they compare only between sites with like neighbours, and to about 0.03 electron. A positive imbalance makes Vzz more positive, but uneven p orbitals, which aren't counted, often outweigh it.", "The isomer shift is against a source in Pt, from the density at the nucleus by a straight line that is fitted to the measured shifts of 12 sites. It misses those by nearly a fifth of their range, so the shift isn't given as a value."]}, "run_times": {"this_property": ["r²SCAN single point with electric field gradients (6 atoms, 3,648 k-points): 60 s on 4 vCPUs (Intel Xeon).", "r²SCAN single point with electric field gradients on a coarser k-mesh as a check (6 atoms, 1,680 k-points): 42 s on 4 vCPUs (Intel Xeon).", "r²SCAN single point (6 atoms, 840 k-points): 90 s on 4 vCPUs (Intel Xeon).", "Together these used 13 vCPU-minutes."]}}